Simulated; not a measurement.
{"material": "amorphous Ge₃₀Te₇₀", "family": "selector and phase-change alloys", "design": {"base": "Te", "second": "Ge", "second_percent": 30, "third": null, "third_percent": 0, "fourth": null, "fourth_percent": 0}, "nominal_atomic_percent": {"Ge": 30.0, "Te": 70.0}, "method": "One cell of this glass, which learned potentials quenched from the melt and DFT then relaxed. One cell's values scatter about the glass's. The melts were cooled under a load, which was chosen to bring six trial glasses near their measured densities. So fast a quench leaves more disorder than a real glass has, and the composition may really crystallise or unmix. VASP then calculated the cells in r²SCAN+rVV10 at one k-point, without spin. A cell counts as relaxed if no force is over 0.15 eV/Å. A learned potential proposes how the ions follow a strain or a field, and directions in which it slides are pinned. That can leave one cell's modulus a fifth too high. The moduli are Voigt's averages, an upper bound. Neighbours are counted within 0.4 Å of the sum of their covalent radii but not across four-membered rings, and their means are over the atoms. The mean bond length averages each kind of bond's median. The formation energy is from the elements' crystals and molecules, whose runs had their own cutoff and k-meshes, with no correction. The electrons' responses are plain r²SCAN's. The spectrum is of independent electrons on a finer mesh, with the empty bands raised by HSE06's shift. Tauc's line is fitted where α is 100,000 to 400,000 per cm. The index is at 1550 nm, from that spectrum alone. The index leaves out the defects' absorption, below the Tauc gap or under 0.25 eV in r²SCAN. A nearly gapless cell's index can be a fifth from the others'.", "check_against_measurements": {"summary": "Against measurements on chalcogenide films and glasses, this method's mean error, and its root-mean-square error in a change, were: density 3% low and 4% (32 cases, and 1 with no value); Young's modulus 14% low and 20% (32 cases); index 7% high and 11% (18 cases); dielectric constant κ 4% high and 24% (8 cases, and 2 with no value); Tauc gap 22% low and 29% (27 cases). Over amorphous materials of all sorts, they were 1% high and 2% for 50 bond lengths, and 1% high and 13% for 53 coordination numbers. Between like materials the Tauc gap did no better than predicting no change. There were too few cases to judge dielectric constant κ. No formation energy or thermal conductivity was compared.", "properties": {"density": {"bar": "met", "least_change_taken_as_resolved": "10%"}, "Young's modulus": {"bar": "missed, with an error in a change of 20%, against a bar of 13% and 44% for predicting no change", "least_change_taken_as_resolved": "22%"}, "refractive index": {"bar": "missed, with an error in a change of 11%, against a bar of 3.5% and 22% for predicting no change", "least_change_taken_as_resolved": "13%"}, "mean bond length": {"bar": "missed, with an error in a change of 2.7% among films, against a bar of 2% and 22% for predicting no change", "least_change_taken_as_resolved": "4%"}, "mean coordination number": {"bar": "missed, with an error in a change of 13% (15% among films), against a bar of 10% and 69% for predicting no change", "least_change_taken_as_resolved": "17%"}}, "failed": {"Tauc gap, between like materials": "an error in a change of 29%, against a bar of 9% and 24% for predicting no change"}}, "atoms_in_the_cell": {"Ge": 30, "Te": 70}, "density_g_per_cm3": 5.446, "youngs_modulus_gpa": 22.431, "mean_coordination": 2.72, "mean_bond_length_angstrom": 2.708, "formation_energy_ev_per_atom": 0.06, "bulk_modulus_gpa": 17.618, "shear_modulus_gpa": 8.709, "failures": [], "structure_from_the_learned_potential": {"cubic_cell_side_angstrom": 14.957, "positions_angstrom": {"Ge": [[10.673, 10.311, 10.076], [9.048, 1.321, 6.892], [2.829, 3.114, 0.458], [3.695, 10.633, 6.042], [4.56, 11.988, 2.651], [12.057, 5.46, 13.508], [5.646, 6.669, 10.523], [1.352, 5.437, 2.471], [13.507, 3.954, 5.897], [7.387, 12.891, 6.188], [13.686, 6.174, 4.813], [5.352, 3.828, 3.293], [14.851, 11.643, 1.02], [12.244, 8.612, 1.99], [6.276, 8.455, 7.271], [0.986, 12.566, 7.863], [12.275, 0.818, 13.541], [10.057, 13.471, 8.581], [10.066, 4.778, 6.669], [0.126, 3.137, 12.427], [5.843, 1.402, 13.372], [5.867, 3.791, 7.114], [2.608, 0.308, 10.378], [12.275, 14.033, 1.909], [3.051, 8.481, 9.226], [9.069, 6.921, 0.151], [11.382, 2.474, 2.817], [0.881, 6.957, 11.185], [8.578, 10.076, 1.891], [12.932, 14.873, 7.013]], "Te": [[0.094, 1.303, 8.215], [14.743, 9.265, 2.156], [9.469, 3.032, 4.827], [13.349, 13.14, 4.096], [7.105, 2.777, 1.733], [5.757, 3.945, 10.722], [9.052, 10.88, 14.343], [12.194, 4.345, 8.097], [12.419, 12.107, 0.193], [10.066, 7.118, 5.478], [0.994, 3.795, 6.688], [10.757, 12.588, 11.385], [3.346, 9.709, 2.459], [7.992, 4.141, 12.622], [5.084, 0.882, 1.004], [11.178, 0.997, 8.785], [14.239, 10.161, 12.622], [0.454, 4.48, 14.624], [13.418, 14.098, 11.8], [9.953, 4.457, 0.072], [13.221, 1.665, 4.671], [4.791, 8.681, 4.672], [9.086, 1.781, 11.47], [5.549, 0.455, 8.859], [12.604, 6.04, 2.459], [3.367, 13.316, 0.774], [12.545, 7.941, 6.338], [7.342, 7.313, 13.153], [9.962, 0.146, 2.308], [3.935, 3.242, 12.841], [7.164, 12.025, 2.975], [8.354, 10.37, 6.382], [1.349, 6.408, 5.043], [9.887, 13.937, 5.756], [4.783, 14.391, 11.801], [5.535, 8.829, 14.699], [2.229, 12.586, 10.143], [13.578, 1.125, 0.829], [0.961, 0.631, 12.627], [0.891, 13.336, 2.728], [10.712, 10.129, 3.455], [7.778, 7.583, 2.302], [0.446, 8.425, 9.026], [10.371, 6.235, 11.444], [6.41, 5.409, 5.015], [7.358, 13.261, 9.02], [12.18, 8.234, 10.545], [1.111, 10.468, 6.287], [6.987, 12.616, 13.939], [12.474, 2.999, 12.049], [3.981, 5.351, 1.631], [5.126, 10.827, 12.844], [13.493, 12.536, 8.692], [1.444, 11.395, 13.906], [6.269, 1.243, 6.104], [8.081, 7.556, 9.101], [10.978, 10.865, 7.481], [3.755, 2.083, 4.457], [8.226, 4.178, 8.414], [1.636, 14.698, 6.451], [11.21, 8.384, 14.546], [4.233, 6.423, 8.151], [4.1, 13.033, 5.064], [9.669, 0.607, 13.952], [0.939, 4.479, 10.344], [3.286, 7.929, 11.778], [4.785, 10.465, 8.497], [1.461, 2.721, 2.831], [14.763, 7.544, 13.493], [8.164, 9.988, 10.525]]}}, "structure_relaxed_by_dft": {"cubic_cell_side_angstrom": 15.019, "positions_angstrom": {"Ge": [[10.54, 10.257, 10.151], [9.003, 1.574, 6.943], [2.941, 3.046, 0.325], [3.663, 10.702, 6.022], [4.613, 12.128, 2.579], [12.148, 5.525, 13.543], [5.672, 6.787, 10.554], [1.406, 5.398, 2.418], [13.704, 3.935, 5.862], [7.469, 13.193, 6.473], [13.834, 6.171, 4.787], [5.417, 3.903, 3.238], [14.967, 11.654, 1.079], [12.329, 8.584, 1.983], [6.129, 8.305, 7.17], [0.895, 12.859, 7.761], [12.32, 0.795, 13.612], [10.096, 13.52, 8.905], [10.21, 4.827, 6.509], [0.093, 3.192, 12.432], [5.822, 1.399, 13.233], [5.903, 3.902, 7.216], [2.593, 0.302, 10.392], [12.461, 14.033, 1.864], [2.992, 8.538, 9.243], [9.199, 6.826, 0.141], [11.547, 2.409, 2.948], [0.8, 7.078, 11.258], [8.598, 10.005, 1.87], [12.761, 0.695, 7.489]], "Te": [[0.288, 1.465, 8.277], [14.835, 9.251, 2.194], [9.458, 3.126, 4.647], [13.392, 13.207, 4.126], [7.286, 2.933, 1.723], [5.953, 4.055, 10.682], [9.131, 10.823, 14.392], [12.268, 4.259, 8.011], [12.554, 12.079, 0.18], [10.236, 7.172, 5.332], [1.156, 3.922, 6.702], [10.859, 12.486, 11.493], [3.351, 9.869, 2.293], [8.142, 3.98, 12.605], [5.339, 1.009, 0.896], [10.665, 1.072, 9.6], [14.423, 10.205, 12.76], [0.463, 4.45, 14.647], [13.6, 14.172, 11.907], [10.132, 4.384, 0.028], [13.402, 1.47, 4.824], [4.664, 8.768, 4.534], [8.632, 1.196, 11.64], [5.39, 0.361, 9.206], [12.731, 5.998, 2.445], [3.368, 13.554, 0.809], [12.679, 7.971, 6.294], [7.469, 7.104, 13.146], [10.149, 0.076, 2.348], [3.973, 3.331, 12.69], [7.181, 11.876, 3.131], [8.283, 10.567, 6.308], [1.458, 6.434, 4.964], [9.934, 14.175, 6.027], [4.643, 14.301, 11.926], [5.582, 8.574, 14.676], [1.801, 12.713, 10.178], [13.761, 1.073, 0.757], [0.946, 0.691, 12.667], [0.911, 13.419, 2.76], [10.743, 10.09, 3.442], [7.9, 7.424, 2.301], [0.372, 8.556, 9.05], [10.434, 6.155, 11.436], [6.411, 5.469, 5.042], [7.392, 13.268, 9.299], [12.156, 8.322, 10.805], [1.068, 10.661, 6.312], [7.024, 12.542, 14.158], [12.492, 3.01, 12.15], [4.005, 5.328, 1.521], [5.194, 10.723, 13.017], [13.329, 13.075, 7.745], [1.558, 11.434, 14.067], [6.289, 1.282, 6.404], [8.014, 7.506, 9.046], [10.759, 10.683, 7.548], [3.837, 2.08, 4.329], [8.346, 4.367, 8.341], [1.857, 14.932, 6.475], [11.318, 8.353, 14.57], [4.179, 6.437, 8.198], [4.206, 13.081, 5.067], [9.755, 0.518, 14.308], [0.765, 4.611, 10.349], [3.19, 8.057, 11.809], [4.782, 10.439, 8.445], [1.556, 2.634, 2.747], [14.901, 7.618, 13.663], [8.029, 9.926, 10.616]]}}, "run_times": ["melt and quench on a learned NEP in LAMMPS, and an anneal on PET-MAD-S 1.6, 6 runs (100 atoms): 1,001 to 1,338 s each on 4 vCPUs (AMD EPYC).", "r²SCAN+rVV10 relaxation in VASP, 6 runs (100 atoms): 772 to 3,093 s each on 16 vCPUs (AMD EPYC, Intel Xeon).", "r²SCAN response to a field in VASP, with no result, 3 runs: 117 to 7,318 s each on 16 vCPUs (AMD EPYC, Intel Xeon).", "r²SCAN+rVV10 elastic constants in VASP, 6 runs (100 atoms): 783 to 1,484 s each on 16 vCPUs (AMD EPYC, Intel Xeon).", "HSE06 levels in VASP, 4 runs (100 atoms): 168 to 351 s each on 16 vCPUs (AMD EPYC, Intel Xeon).", "r²SCAN optical spectrum in VASP, 4 runs (100 atoms): 658 to 923 s each on 16 vCPUs (AMD EPYC).", "r²SCAN response to a field in VASP (100 atoms): 2,633 s on 16 vCPUs (AMD EPYC).", "r²SCAN+rVV10 force constants in VASP (100 atoms): 912 s on 16 vCPUs (AMD EPYC)."]}